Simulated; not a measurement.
{"formula": "InTaSe2", "space_group": "P-6m2", "property": "Raman spectrum", "method": {"name": "harmonic modes at Γ, from force constants by perturbation theory in r²SCAN", "program": "The DFT code, with our own scripts for the modes and their symmetries", "known_error": "In our tests on 8 metals, half of 23 measured Raman lines were met within 2.1%, but three were 13 to 15% off."}, "notes": ["Only a few kinds of bond are examined in naming a mode's motion, so it may also stretch others.", "The lines' areas aren't calculated.", "The k-points can move a metal's low modes far: in our tests a denser mesh raised one by half in one metal, and made a large imaginary one real in another.", "The values leave out spin–orbit coupling."], "caution": "Some of these results are doubtful; see the notes after them.", "values": {"lines_allowed_by_symmetry": 4, "strongest_line_cm-1": null, "strongest_line_percent_of_area": null, "strongest_line_efficiency_1e-9_per_cm_per_sr": null, "total_efficiency_1e-9_per_cm_per_sr": null, "lines": [{"frequency_cm-1": 16, "symmetry": "E′", "kinetic_energy_and_motion": "In 75%"}, {"frequency_cm-1": 153, "symmetry": "E″", "kinetic_energy_and_motion": "Se 100%"}, {"frequency_cm-1": 226, "symmetry": "E′", "kinetic_energy_and_motion": "Se 54%, Ta 46%; stretches Ta–Se"}, {"frequency_cm-1": 237, "symmetry": "A1′", "kinetic_energy_and_motion": "Se 100%; stretches Ta–Se"}], "optical_modes_by_where_symmetry_allows_them": {"Raman": "A1′ + E″", "infrared": "2A2″", "Raman and infrared": "2E′"}}, "structure": {"cell": {"a": 3.435, "c": 9.345}, "sites": [["In", "1a", 0, 0, 0], ["Ta", "1d", "1/3", "2/3", 0.5], ["Se", "2g", 0, 0, 0.3225]], "relaxed_in": "r²SCAN", "starting_structure": "a calculated one from the Materials Project"}, "ground_state": {"method": "r²SCAN", "program": "dft", "energy_above_hull_meV_per_atom": 0, "magnetic_order": "none"}, "notes_on_the_results": {"notes": ["In r²SCAN the crystal has no gap, so any laser would be in resonance.", "The lowest frequency is too near zero to tell whether the crystal would distort, since for such a vibration a real one under 20 cm⁻¹ can't be told from an imaginary one.", "Its harmonic spectrum, by frozen waves, leaves it unsettled whether any mode is imaginary. The lowest came out at 3i cm⁻¹ at L."]}, "run_times": {"this_property": ["r²SCAN DFPT Γ-point phonons with their ground state (4 atoms, 2,527 k-points): 5.5 min on 16 vCPUs (AMD EPYC)."]}}